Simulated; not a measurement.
{"formula": "Ca2Pd3In5", "space_group": "Cmc2_1", "property": "Bader charges", "method": {"name": "r²SCAN, with Bader's analysis of the density", "program": "our DFT code", "known_error": "In our tests on over 100 crystals, our DFT code's and VASP's mean charges of an element differed by 0.01 e in the median, and by about 0.3 e at most, in perchlorates, where our DFT code's match a calculation with all the electrons."}, "notes": ["Sites are numbered by element in the order of the structure's list, and are given only where an element's atoms differ by 0.05 e or more.", "A Bader charge is not an oxidation state: in a salt it's usually smaller, and in an alloy it also counts how the atoms share the space.", "Our own script averages the atoms' charges, and gives any maximum of the density on a bond between two like atoms of a non-metal or metalloid to those atoms.", "Electrons between the atoms, as in an electride, count as an atom's unless the density has a maximum there."], "structure": {"cell": {"a": 4.522, "b": 26.462, "c": 7.363}, "sites": [["Ca", "4a", 0, 0.0235, 0], ["Ca", "4a", 0, 0.3244, 0.0829], ["Pd", "4a", 0, 0.1096, 0.7578], ["Pd", "4a", 0, 0.2714, 0.5958], ["Pd", "4a", 0, 0.4522, 0.7855], ["In", "4a", 0, 0.0986, 0.3773], ["In", "4a", 0, 0.2063, 0.8892], ["In", "4a", 0, 0.2093, 0.2939], ["In", "4a", 0, 0.3752, 0.5228], ["In", "4a", 0, 0.4481, 0.1703]], "relaxed_in": "r²SCAN", "starting_structure": "a calculated one from the Alexandria database"}, "values": {"mean_charges_e": {"Ca": 1.38, "Pd": -1.08, "In": 0.1}, "charges_of_unlike_sites_e": {"Pd1": -1.1, "Pd2": -1.02, "Pd3": -1.14, "In1": 0.05, "In2": 0.16, "In3": 0.02, "In4": 0.26, "In5": 0.0}, "mean_basin_volumes_Å3": {"Ca": 14.2, "Pd": 24.6, "In": 23.6}}, "ground_state": {"method": "r²SCAN", "program": "our DFT code", "energy_above_hull_meV_per_atom": 37, "magnetic_order": "none"}, "run_times": {"this_property": ["Our DFT code, r²SCAN single point with Bader charges (20 atoms, 288 k-points): 76 s on 16 vCPUs (Intel Xeon)."]}}